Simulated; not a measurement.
{"formula": "W2Se3S", "space_group": "P-6m2", "property": "surface energy and band edges", "of": {"face": "(0 0 0 1)", "terminations": ["Se, with W at 1.68 Å, Se at 3.36 Å, Se at 6.61 Å, W at 8.29 Å, Se at 9.96 Å and S at 13.14 Å beneath it as cut", "Se, with W at 1.68 Å, Se at 3.36 Å and S at 6.53 Å beneath it as cut"]}, "method": {"name": "r²SCAN+rVV10 on a slab, with HSE06 for the band edges that are marked so", "program": "dft", "known_error": "In our tests on ten faces, ionisation energies were on average 0.4 eV off in HSE06 and 0.8 in r²SCAN, and up to 1.1 and 1.7 too low (MgO), and seven faces' affinities 0.3 and 0.4 eV off on average, and up to 0.9 and 1.2; the surface energy is untested."}, "notes": ["Layers, chains or molecules can stay where they began, with forces under the limit, so the outer atoms' moves are unsure.", "The cut breaks no bond between nearest neighbours.", "The slab's two sides differ, so its energy and stress are their means, and any pair of numbers is in the order of the terminations.", "The slab is bare and stoichiometric. A learned potential (PET-OMat) chose its cut, and r²SCAN+rVV10 relaxed it from the crystal's own positions, with its middle held. A reconstruction may have been missed.", "The values leave out spin–orbit coupling."], "caution": "The crystal's structure or ground state is in some doubt; see the notes after the results.", "structure": {"cell": {"a": 3.265, "c": 25.983}, "sites": [["W", "1a", 0, 0, 0], ["W", "1b", 0, 0, 0.5], ["W", "2h", "1/3", "2/3", 0.2543], ["Se", "2g", 0, 0, 0.1897], ["Se", "2g", 0, 0, 0.3188], ["Se", "2h", "1/3", "2/3", 0.0646], ["S", "2h", "1/3", "2/3", 0.441]], "relaxed_in": "r²SCAN+rVV10", "starting_structure": "a calculated one from the Alexandria database", "slab": {"atoms": 24, "thickness_A": 52.0, "surface_cell": {"a": 3.27, "b": 3.27, "gamma": 120.0}}}, "values": {"mean_surface_energy_J_per_m2": 0.2, "cleavage_energy_meV_per_A2": 25.3, "ionisation_energy_eV": [5.09, 5.09], "electron_affinity_eV": [4.48, 4.48], "ionisation_energy_hse06_eV": [5.25, 5.26], "electron_affinity_hse06_eV": [4.33, 4.33], "mean_tensile_surface_stress_averaged_over_directions_N_per_m": 0.0, "outer_atoms_move_out_from_slab_middle_A": [{"Se": 0.0}, {"Se": 0.0}]}, "ground_state": {"method": "r²SCAN+rVV10", "program": "dft", "energy_above_hull_meV_per_atom": 10, "magnetic_order": "none"}, "notes_on_the_results": {"notes": ["Another cut of this face gives 0.2 J/m², as the mean of its two sides.", "The remaining notes are on the crystal's structure and ground state.", "At its size, the gap in r²SCAN+rVV10 is typically 20 to 40% too narrow, by our tests, and can be under half the real one."]}, "run_times": {"this_property": ["The learned potential PET-OMat, first guess at the structure, which DFT may not use (12 atoms): 13 s on 4 vCPUs (AMD EPYC).", "The learned potential PET-OMat, screening and relaxations of candidate slabs, 2 runs: 1.9 min (at most 197 atoms, 1 face) and 4.4 min (at most 128 atoms, 14 faces) on 16 vCPUs (Intel Xeon).", "r²SCAN+rVV10 single point, 4 runs (24 atoms, 81 k-points, cell with vacuum): 15 to 17 s each on 16 vCPUs (AMD EPYC), summing to 64 s.", "r²SCAN+rVV10 single point, 5 runs (12 atoms): from 5 s (25 k-points, cell with vacuum) to 20 s (162 k-points) on 4 vCPUs (AMD EPYC), summing to 49 s.", "r²SCAN+rVV10 relaxation in a fixed cell, 4 runs (49 k-points, cell with vacuum): from 6 s (12 atoms, 2 steps) to 20 s (24 atoms, 2 steps) on 16 vCPUs (AMD EPYC), summing to 52 s.", "r²SCAN+rVV10 single point with band energies, 2 runs (24 atoms, 81 k-points, bands at 19 k-points, cell with vacuum): 24 to 27 s each on 16 vCPUs (AMD EPYC).", "r²SCAN+rVV10 single point with band energies, 2 runs (12 atoms, bands at 1 k-point): 17 s (128 k-points) and 20 s (162 k-points) on 4 vCPUs (AMD EPYC).", "HSE06 single point with band energies (12 atoms, 128 k-points, bands at 2 k-points): 72 s on 16 vCPUs (AMD EPYC).", "HSE06 single point, 3 runs (12 atoms): from 23 s (25 k-points, cell with vacuum) to 74 s (128 k-points) on 16 vCPUs (AMD EPYC), summing to 2.2 min.", "Together these used 3.4 vCPU-hours.", "These runs were for 2 cuts of its faces together."]}}